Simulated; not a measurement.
{"formula": "Fr2B2S5", "space_group": "Cmcm", "property": "spin–orbit splittings at the band edges", "method": {"name": "r²SCAN with spin–orbit coupling", "program": "dft", "known_error": "In our tests on 11 semiconductors with no atom heavier than tellurium, r²SCAN's split-off energies were typically 5% under the measured ones (in Carrier and Wei, arXiv:cond-mat/0403409), while its gaps are usually too narrow, and its spin splittings have had only one test against measurement (Sakano et al., arXiv:1205.3005)."}, "notes": ["The bands, and so the gap, were made self-consistent with spin–orbit coupling, with no atom moved.", "The crystal has an inversion, which with time reversal keeps every level twofold, so no band's spins are split.", "Coordinates of k are in the reciprocal axes of the conventional cell.", "The remaining notes are on the crystal's structure and ground state.", "Nearly all the compounds of Fr from which the hull is built are copies of like elements' compounds, so a missing competing phase is likelier than usual.", "The gap in r²SCAN+rVV10 is typically 20 to 30% too narrow, by our tests."], "structure": {"cell": {"a": 15.764, "b": 7.622, "c": 9.265}, "sites": [["Fr", "8e", 0.1501, 0, 0], ["B", "8g", 0.0927, 0.4123, 0.25], ["S", "4c", 0, 0.2646, 0.25], ["S", "8g", 0.0665, 0.6468, 0.25], ["S", "8g", 0.1982, 0.342, 0.25]], "relaxed_in": "r²SCAN+rVV10", "starting_structure": "a guess, made by putting other elements into another crystal's structure, with its cell estimated from like compounds, by learned potentials and a fit to DFT's volumes"}, "values": {"r²SCAN_gap_without_the_coupling_eV": 2.76, "r²SCAN_gap_with_the_coupling_eV": 2.75, "valence_top_at": "zone-boundary point k = (1, 0, 0)", "conduction_bottom_at": "zone-boundary point k = (1, 0, 0)", "valence_spin_splitting_meV": 0, "valence_spin_splitting_coefficient_α_eV_Å": 0, "conduction_spin_splitting_meV": 0, "conduction_spin_splitting_coefficient_α_eV_Å": 0}, "ground_state": {"method": "r²SCAN+rVV10", "program": "dft", "energy_above_hull_meV_per_atom": 30, "magnetic_order": "none"}, "notes_on_the_results": {"notes": ["Without the coupling, neither edge is a threefold level that lies clear of the other bands, so no split-off energy is given."]}, "run_times": {"this_property": ["r²SCAN single point, 2 runs (18 atoms): 27 s (3×3×3 k-mesh) and 57 s (80 k-points) on 4 vCPUs (Intel Xeon).", "r²SCAN single point with band energies (18 atoms, 3×3×3 k-mesh, bands at 49 k-points): 17 s on 16 vCPUs (Intel Xeon).", "r²SCAN single point with band energies (18 atoms, 3×3×3 k-mesh, bands at 4 k-points): 31 s on 4 vCPUs (Intel Xeon).", "r²SCAN+SOC single point with band energies (18 atoms, 3×3×3 k-mesh, with a search for the band edges over many further k-points): 7.2 min on 16 vCPUs (Intel Xeon).", "Together these used 2.1 vCPU-hours."]}}